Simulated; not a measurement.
{"formula": "Ba2Mg3Pd2", "space_group": "C2/m", "property": "electric field gradients and quadrupole couplings", "method": {"name": "r²SCAN", "program": "our DFT code", "known_error": "In our tests on 74 crystals, 83 quadrupole couplings of various elements lay typically 10% from the measured ones, and within 25% four times in five, though small ones can be far off."}, "notes": ["The gradients are for atoms at rest. Vzz is the tensor's principal value of largest size. A coupling is the size of eQVzz/h, for the isotope's tabulated quadrupole moment Q (Stone, IAEA, INDC(NDS)-0833, 2021). A site's number counts its element's sites in the structure's order.", "The gradient at Pd is what is left of large parts that cancel. In our repeats of gradients over 0.3 × 10²¹ V/m² that passed our other checks, our DFT code's and VASP's sizes differed by over a quarter at 3 of 36 sites of Pd and 12 of 55 of Pt."], "caution": "Some of these results are doubtful; see the notes after them.", "structure": {"cell": {"a": 11.862, "b": 4.416, "c": 8.251, "beta": 117.53}, "sites": [["Ba", "4i", 0.3632, 0, 0.231], ["Mg", "2a", 0, 0, 0], ["Mg", "4i", 0.1531, 0, 0.4265], ["Pd", "4i", 0.3692, 0, 0.7885]], "relaxed_in": "r²SCAN", "starting_structure": "a calculated one from the Alexandria database"}, "values": {"sites": {"Ba": {"Vzz_1e21_V_per_m2": -9.58, "asymmetry": 0.42, "isotope": "137Ba", "quadrupole_coupling_size_MHz": 54.7, "highest_NQR_line_MHz": 28.1}, "Mg1": {"Vzz_1e21_V_per_m2": 2.33, "asymmetry": 0.06, "Vzz_axis": "at 89° to its shortest bond (to Pd)", "isotope": "25Mg", "quadrupole_coupling_size_MHz": 11.2, "highest_NQR_line_MHz": 3.36}, "Mg2": {"Vzz_1e21_V_per_m2": 1.53, "asymmetry": 0.35, "Vzz_axis": "at 70° to its shortest bond (to Pd)", "isotope": "25Mg", "quadrupole_coupling_size_MHz": 7.38, "highest_NQR_line_MHz": 2.16}, "Pd": {"Vzz_1e21_V_per_m2": 7.37, "asymmetry": 0.87, "isotope": "105Pd", "quadrupole_coupling_size_MHz": 118, "highest_NQR_line_MHz": 31.8}}}, "ground_state": {"method": "r²SCAN", "program": "our DFT code", "energy_above_hull_meV_per_atom": 25, "magnetic_order": "none"}, "notes_on_the_results": {"notes": ["At Ba and Pd, a coarser mesh of k-points may change the gradient by up to a quarter, or by 0.04 × 10²¹ V/m² where it is small.", "Where the asymmetry is near 1, Vzz's sign and axis say little."]}, "run_times": {"this_property": ["Our DFT code, r²SCAN single point with electric field gradients, 2 runs (7 atoms): 15 s (960 k-points) and 24 s (2,112 k-points) on 16 vCPUs (AMD EPYC)."]}}